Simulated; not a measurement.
{"formula": "Mn2Al3", "space_group": "P4_132", "property": "lattice thermal conductivity", "of": {"temperature_K": 300}, "method": {"name": "the phonons' Boltzmann equation with three-phonon, four-phonon and isotope scattering but none by electrons or spins, and wave-like tunnelling between branches, on forces from r²SCAN", "program": "The DFT code, phono3py 4.13 and FourPhonon 1.3, with our own scripts for the force constants", "known_error": "In our test on six metals, against the lattice's part in published calculations that have the electrons' scattering, three came within 15% and three were about 2 to 4 times too high, and four carbides and nitrides that we checked for their high values were 4 to 9 times too high."}, "notes": ["The conductivity is a mean over directions, for the perfect lattice as it is at 0 K, whether or not that survives to this temperature.", "The force constants were fitted to the forces in 26 randomly displaced supercells, without the long-range forces of Born charges, which need a gap.", "In r²SCAN the crystal has no gap, or one of under 0.1 eV. Heat that electrons carry, which is most of a good metal's, is left out, and so is their scattering of phonons. In our test, InAs, InSb and black phosphorus, whose calculated gaps are under 0.1 eV, came within 13% of their measured conductivities. Cu, TiC and θ-TaN came within 15% of the lattice's part in published calculations that have that scattering, but W was 4 times as high. Al was about 2 to 3.5 times as high as published even without it. TiN, HfN, TaC and NbC, which were checked for their high values, were 4 to 9 times as high as published lattice parts.", "The strongest bonds set the cubic forces' share, which says little of a loosely held atom.", "The carriers' medians are weighted by the heat that each mode carries, and that of the free path needn't be the product of the other two. These medians follow whichever modes still carry the heat, so more scattering can raise them.", "Branches are counted from the lowest at each wavevector.", "The phonons' mesh has 343 wavevectors, and a listed mode's share of the heat is that of all its equivalent wavevectors together. The modes nearest Γ also stand for the longer waves that the mesh misses, so their shares, and those of the lowest frequencies, depend on the mesh.", "Tunnelling between branches is in the conductivity, and is left out of the shares of the heat and of the medians. Tunnelling isn't calculated again for any figure in grains, with one isotope or without four-phonon scattering.", "The grains' walls are taken to scatter every phonon.", "The heat capacity and the diffusivity too are the vibrations' alone.", "The supercells' electrons are smeared by 0.2 eV, which weakens any anomaly that comes from the Fermi surface.", "Wavevectors q are in the reciprocal axes of the conventional cell.", "The remaining notes are on the crystal's structure and ground state.", "r²SCAN can give a metal moments that are too large, or that the real one lacks, and can choose the wrong order."], "caution": "Some of these results are doubtful; see the notes after them.", "structure": {"cell": {"a": 6.538}, "sites": [["Mn", "8c", 0.0638, 0.0638, 0.0638], ["Al", "12d", 0.125, 0.2011, 0.4511]], "relaxed_in": "r²SCAN", "starting_structure": "a calculated one from the Materials Project"}, "values": {"conductivity_W_per_m_K": 5.2, "isotopically_pure_conductivity_W_per_m_K": 5.2, "conductivity_in_100_nm_grains_W_per_m_K": 4.0, "lattice_thermal_diffusivity_mm2_per_s": 1.9, "isochoric_heat_capacity_MJ_per_m3_K": 2.65, "heat_carriers": {"median_free_path_nm": 24, "median_speed_km_per_s": 3.4, "median_lifetime_ps": 5.8, "percent_of_heat_capacity_that_carries_half_the_heat": 1.0}, "frequency_below_which_heat_is_carried_cm-1": {"50%": 81, "90%": 192}, "percent_of_heat_by_frequency_cm-1": {"0 to 50": 25, "50 to 75": 20, "75 to 100": 20, "100 to 125": 12, "125 to 150": 6, "150 to 175": 5, "175 to 200": 3, "200 to 225": 2, "225 to 250": 2, "over 250": 5}, "percent_of_heat_by_branch": {"1": 23, "2": 21, "3": 28, "4": 6, "5": 3, "6": 1, "7 to 60": 19}, "modes_that_carry_the_most_heat": [{"branch": 3, "at": "q = (1/7, 0, 0)", "equivalent_wavevectors": 6, "frequency_cm-1": 42, "speed_km_per_s": 5.7, "lifetime_ps": 22, "percent_of_heat": 7.2}, {"branch": 3, "at": "q = (1/7, 1/7, 0)", "equivalent_wavevectors": 12, "frequency_cm-1": 63, "speed_km_per_s": 5.9, "lifetime_ps": 11, "percent_of_heat": 6.8}, {"branch": 3, "at": "q = (2/7, 1/7, 0)", "equivalent_wavevectors": 24, "frequency_cm-1": 95, "speed_km_per_s": 5.3, "lifetime_ps": 6.0, "percent_of_heat": 4.4}, {"branch": 2, "at": "q = (1/7, 0, 0)", "equivalent_wavevectors": 6, "frequency_cm-1": 29, "speed_km_per_s": 3.9, "lifetime_ps": 25, "percent_of_heat": 3.9}, {"branch": 1, "at": "q = (1/7, 0, 0)", "equivalent_wavevectors": 6, "frequency_cm-1": 28, "speed_km_per_s": 3.9, "lifetime_ps": 24, "percent_of_heat": 3.8}, {"branch": 2, "at": "q = (1/7, 1/7, 0)", "equivalent_wavevectors": 12, "frequency_cm-1": 40, "speed_km_per_s": 3.8, "lifetime_ps": 15, "percent_of_heat": 3.6}, {"branch": 1, "at": "q = (1/7, 1/7, 0)", "equivalent_wavevectors": 12, "frequency_cm-1": 35, "speed_km_per_s": 3.4, "lifetime_ps": 18, "percent_of_heat": 3.5}, {"branch": 3, "at": "q = (2/7, 1/7, 1/7)", "equivalent_wavevectors": 24, "frequency_cm-1": 106, "speed_km_per_s": 5.2, "lifetime_ps": 5.0, "percent_of_heat": 3.4}], "heat_capacity_weighted_anharmonic_linewidth_percent_of_frequency": 1.1, "cubic_forces_at_classical_thermal_displacements_percent_of_harmonic": 15, "four_phonon_percent_of_heat_carrying_phonons_scattering": 3, "tunnelling_percent_of_conductivity": 8}, "ground_state": {"method": "r²SCAN", "program": "dft", "energy_above_hull_meV_per_atom": 92, "magnetic_order": "antiferromagnetic"}, "notes_on_the_results": {"notes": ["The forces are those of the antiferromagnetic state that was calculated, at 0 K. Its spins then have less symmetry than the crystal, so the fit averages the force constants over their domains, and misses the harmonic forces by 6.4%. Heat that the spins carry is left out, and so is their scattering of phonons. That scattering would lower the lattice's part, above all where the spins are disordered.", "The conductivity would be 3% higher without four-phonon scattering, and unchanged in the relaxation-time approximation.", "Our own correction for the longest sound waves, which phono3py's mesh samples poorly, gives 12% of the conductivity.", "A separate calculation of its harmonic spectrum, by frozen waves, found no imaginary mode at its own wavevectors.", "The remaining notes are on the crystal's structure and ground state.", "In its magnetic order, a distortion strains the crystal by up to 0.9% and shifts atoms by up to 0.04 Å, which is averaged out in the structure that is given."]}, "run_times": {"this_property": ["Drawing of randomly displaced supercells: 2 s on 4 vCPUs (Intel Xeon).", "r²SCAN single point, 30 runs (spin-polarised): from 1.9 min (120 atoms, 16 k-points) to 6.7 min (200 atoms, 16 k-points) on 16 vCPUs (AMD EPYC), summing to 2.0 h.", "phono3py and FourPhonon, phonon Boltzmann transport with three-phonon scattering and randomly sampled four-phonon processes, after a fit of force constants to given forces (20 atoms, 343 three-phonon q-points): 2.9 min on 16 vCPUs (AMD EPYC).", "Together these used 33 vCPU-hours."]}}